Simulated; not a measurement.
{"formula": "TiNiSi", "space_group": "Pnma", "property": "relaxed structure and formation energy", "method": {"name": "r²SCAN", "program": "dft", "known_error": "On alloys and other crystals with few anions or none in our tests, it missed measured formation enthalpies by 0.05 eV per atom and volumes by 1.5% on average."}, "notes": ["A learned potential took the relaxation's first steps, and DFT finished it. No distortion of lower symmetry was looked for, except any that an order of spins or orbitals brings, so the crystal may be unstable against one.", "The hull is built from a list of measured and predicted phases of these elements, in the same method. Most of those were relaxed by a learned potential and then loosely by DFT, which in a few left the potential's cell as it was.", "In our tests the cohesive energies of 22 transition metals missed by 0.4 eV per atom on average, and a compound carries its elements' errors in proportion.", "The states at the Fermi level are averaged over about 0.1 eV.", "The formation energy is relative to ω-Ti (lower in r²SCAN than its usual form), ferromagnetic fcc Ni and diamond Si."], "values": {"formation_energy_eV_per_atom": -0.867, "energy_above_hull_meV_per_atom": 0, "cohesive_energy_eV_per_atom": 5.54, "band_gap_eV": 0.0, "states_at_fermi_level_per_eV_per_atom": 0.12, "unenhanced_sommerfeld_coefficient_mJ_per_K2_per_mol_of_atoms": 0.28, "density_g_per_cm3": 5.75, "volume_Å3_per_atom": 12.96, "magnetic_order": "none", "dimensions_of_bonding": 3, "is_polar": false, "nearest_neighbours_Å": {"Ni–Si": 2.29, "Ti–Si": 2.57}, "neighbours": {"Ti": "5 Si (2 at 2.57, 1 at 2.59 and 2 at 2.62 Å), 6 Ni (1 at 2.74, 2 at 2.75 and 3 at 2.88 Å) and 4 Ti (2 at 3.13 and 2 at 3.21 Å)", "Ni": "4 Si (2 at 2.29, 1 at 2.33 and 1 at 2.35 Å), 2 Ni at 2.64 Å and 6 Ti (1 at 2.74, 2 at 2.75 and 3 at 2.88 Å) [distorted cuboctahedron]", "Si": "4 Ni (2 at 2.29, 1 at 2.33 and 1 at 2.35 Å) and 5 Ti (2 at 2.57, 1 at 2.59 and 2 at 2.62 Å)"}, "shortest_distances_of_other_pairs_Å": {"Si–Si": 3.55}, "lowest_mixture_of_other_formulas": [{"formula": "Ti3Ni2Si3", "space_group": "Cmcm", "share_of_atoms": 0.645, "formation_energy_eV_per_atom": -0.814, "structure_is_by_analogy": true}, {"formula": "Ti6Ni16Si7", "space_group": "Fm-3m", "share_of_atoms": 0.312, "formation_energy_eV_per_atom": -0.723, "structure_is_from": "the Materials Project"}, {"formula": "Ti5Si3", "space_group": "P6_3/mcm", "share_of_atoms": 0.043, "formation_energy_eV_per_atom": -0.802, "structure_is_from": "the Materials Project"}], "energy_above_that_mixture_meV_per_atom": -81}, "measured": ["Measured at an unlisted temperature: a = 6.148 Å, b = 3.670 Å and c = 7.017 Å (Shoemaker and Shoemaker, Acta Crystallographica 18, 900, 1965; COD 2310665). The relaxed volume is 1.8% smaller. In the measured cell, the relaxed fractional coordinates put every atom within 0.02 Å of its measured place.", "Measured: volume 13.19 Å³/atom (diffraction)."], "structure": {"cell": {"a": 6.128, "b": 3.642, "c": 6.966}, "sites": [["Ti", "4c", 0.0218, 0.25, 0.1814], ["Ni", "4c", 0.14, 0.25, 0.5604], ["Si", "4c", 0.2667, 0.25, 0.8787]], "relaxed_in": "r²SCAN", "before_relaxation": {"source": "a measured one from the Crystallography Open Database", "space_group": "Pnma", "cell": {"a": 6.148, "b": 3.67, "c": 7.017}, "sites": [["Ti", "4c", 0.0212, 0.25, 0.1803], ["Ni", "4c", 0.142, 0.25, 0.5609], ["Si", "4c", 0.2651, 0.25, 0.8771]]}}, "notes_on_the_results": {"notes": ["Learned potentials relaxed some other structures of this formula and put them higher, and DFT didn't calculate them, so one may still be lower. The nearest are in space groups P-62m and F-43m, and are estimated to lie about 45 and 50 meV per atom higher.", "The relaxed crystal is itself among the listed phases, one from the Materials Project, and the Materials Project or the COD lists a sample in its space group.", "No lower state came from starting with parallel spins.", "It has no gap, as the valence and conduction bands overlap, by at least 0.24 eV."]}, "run_times": {"relaxation_and_ground_state": ["r²SCAN single point, 5 runs (12 atoms): from 18 s (224 k-points, light settings) to 1.8 min (224 k-points, spin-polarised, light settings) on 4 vCPUs, summing to 4.5 min.", "r²SCAN relaxation (12 atoms, 240 k-points, 6 steps): 2.9 min on 4 vCPUs (AMD EPYC 7R43).", "r²SCAN single point with band energies (12 atoms, 320 k-points, bands at 255 k-points): 14 s on 16 vCPUs (Intel Xeon 6975P-C).", "r²SCAN single point with band energies, 3 runs (12 atoms, 320 k-points): from 14 s (bands at 17 k-points) to 1.7 min (bands at 765 k-points) on 4 vCPUs, summing to 2.3 min.", "Together these used 42 vCPU-minutes."]}}